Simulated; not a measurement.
{"title": "Hf dissolved in CuAl₂", "series": ["Guests in CuAl₂, on the Al site", "Guests in CuAl₂, on the Cu site", "Hf in intermetallic compounds, on a host atom's site"], "method": "Plane-wave PAW DFT in our DFT code, in a neutral periodic cell of the ideal crystal, of fixed size, at 0 K, with no zero-point energy or spin–orbit coupling. The learned potential PET-MAD-S 1.6 proposed starting structures, and gives none of the values. r²SCAN relaxed them with quicker settings: a 2×2×2 k-mesh, a smearing of 0.2 eV, coarser grids, larger cores for a host's late metals, and plane waves that fade out around 390 eV. r²SCAN's energies are single points at those structures, on a 6×6×5 mesh (interpolated from a coarser one) with that cutoff at 450 eV and a search for lower electronic and magnetic states, and are extrapolated from a smearing of 0.1 eV to none. PBEsol, RPBE and optB86b-vdW gave single points on the coarse mesh, with spin only where r²SCAN has moments and with those structures stretched to each one's own lattice, and take r²SCAN's correction for the mesh.", "definitions": "A solution energy is that of putting one guest atom in the crystal, and is positive where that costs energy. The guest comes from hexagonal close-packed Hf. A removed host atom goes to a reservoir at either of two limits. Each is where the host meets that pure element (face-centred cubic Cu; face-centred cubic Al) or, if that comes first, where the other element's vacancies cost nothing. Each method has its own limits, which are named as in r²SCAN. These are outer bounds, which ignore antisites, the host's other compounds and any that the guest would form. A relaxation volume is by how much the defect would swell the crystal at a fixed shape (which the bulk modulus also assumes), from the cell's pressure. The strain energy is roughly what that swelling would take off the solution energy, and hasn't been taken off. A route's highest saddle includes the making of any vacancy, and so is its activation energy in equilibrium, along its easiest direction. Routes and sites that aren't listed aren't compared, and may be lower.", "known_errors": "These solution energies haven't been checked against measurements. In compounds, activation energies were on average 51% off the measured ones, and 9 of 10 were too high. That misses our mark for the values. In tests, a final mesh 1.6 times as dense moved 9 solution energies by 0.03 eV on average (0.9% of their size, and 0.06 eV at most). Cells of twice the size moved 15 solution energies by 0.05 eV on average (1.4% of their size, and 0.19 eV at most). VASP in our DFT code's place moved 9 solution energies by 0.01 eV on average (0.3% of their size, and 0.03 eV at most).", "host": {"name": "CuAl₂", "structure": "the θ phase", "space_group": "I4/mcm (140)", "r²SCAN lattice constants, Å": [6.001, 6.001, 4.801], "r²SCAN bulk modulus, GPa": 114, "supercell": "96 sites, at least 12 Å from their images", "formation energy, eV per atom": {"r²SCAN": -0.16, "PBEsol": -0.17, "RPBE": -0.15, "optB86b-vdW": -0.16}, "r²SCAN mean Bader charges, e": {"Cu": -2.1, "Al": 1.06}, "r²SCAN chemical potentials, in eV from the pure elements'": {"Cu-rich": {"Cu": 0.0, "Al": -0.24}, "Al-rich": {"Cu": -0.48, "Al": 0.0}}}, "sites": {"on the Cu site": {"solution energy, eV": {"against pure Cu": {"r²SCAN": 2.02, "PBEsol": 1.94, "RPBE": 1.65, "optB86b-vdW": 1.7}, "Cu-rich": {"r²SCAN": 2.02, "PBEsol": 1.94, "RPBE": 1.65, "optB86b-vdW": 1.7}, "Al-rich": {"r²SCAN": 1.54, "PBEsol": 1.41, "RPBE": 1.2, "optB86b-vdW": 1.22}}, "agreement": "r²SCAN, PBEsol, RPBE and optB86b-vdW put its value against pure Cu from 1.65 to 2.02 eV, a spread of 18% of r²SCAN's value.", "in r²SCAN": {"guest's nearest atoms' distances, Å": {"Cu": [2.58, 2.58, 3.25], "Al": [2.64, 2.64, 2.69, 2.69, 2.85, 2.85, 3.03, 3.03]}, "guest's moment, μB": 0.0, "relaxation volume, Å³": 19.2, "those distances in the perfect crystal, Å": {"Cu": [2.4, 2.4], "Al": [2.56, 2.56, 2.56, 2.56, 2.56, 2.56, 2.56, 2.56]}, "guest's distance from the site, Å": 0.75, "largest move of a host atom, Å": 0.71, "strain energy of the fixed cell, eV": 0.09, "atoms around the guest (x y z from it, Å)": "Cu -0.49 -0.47 -2.49; Cu -0.47 -0.49 2.49; Al 1.95 0.32 1.75; Al 0.32 1.96 -1.75; Al 1.57 -1.73 -1.33; Al -1.73 1.57 1.33; Al 0.48 -2.55 1.18; Al -2.55 0.48 -1.18; Al -2.44 -1.38 1.15; Al -1.38 -2.44 -1.15; Cu 2.30 2.30 0.00"}}, "on the Al site": {"solution energy, eV": {"against pure Al": {"r²SCAN": -0.42, "PBEsol": -0.29, "RPBE": -0.33, "optB86b-vdW": -0.33}, "Cu-rich": {"r²SCAN": -0.67, "PBEsol": -0.55, "RPBE": -0.56, "optB86b-vdW": -0.57}, "Al-rich": {"r²SCAN": -0.42, "PBEsol": -0.29, "RPBE": -0.33, "optB86b-vdW": -0.33}}, "agreement": "r²SCAN, PBEsol, RPBE and optB86b-vdW put its value against pure Al from -0.42 to -0.29 eV, a spread of 31% of r²SCAN's value.", "in r²SCAN": {"guest's nearest atoms' distances, Å": {"Cu": [2.75, 2.75, 2.75, 2.75], "Al": [2.8, 2.94, 2.94, 2.94, 2.94, 3.03, 3.03, 3.09, 3.09, 3.51, 3.51]}, "guest's moment, μB": 0.0, "relaxation volume, Å³": 6.1, "those distances in the perfect crystal, Å": {"Cu": [2.56, 2.56, 2.56, 2.56], "Al": [2.7, 2.85, 2.85, 3.07, 3.07, 3.07, 3.07, 3.19, 3.19, 3.19, 3.19]}, "guest's distance from the site, Å": 0.41, "largest move of a host atom, Å": 0.51, "strain energy of the fixed cell, eV": 0.01, "atoms around the guest (x y z from it, Å)": "Cu 2.37 0.70 1.21; Cu 2.37 0.70 -1.21; Cu -0.70 -2.37 1.21; Cu -0.70 -2.37 -1.21; Al -1.98 1.98 0.00; Al 0.30 1.60 2.45; Al -1.60 -0.30 2.45; Al 0.30 1.60 -2.45; Al -1.60 -0.30 -2.45; Al 1.34 -1.34 2.36; Al 1.34 -1.34 -2.36; Al 1.43 2.74 0.00; Al -2.75 -1.43 0.00"}}}, "compared": {"Cu-rich": {"lowest of these sites": {"r²SCAN": "Al site", "PBEsol": "Al site", "RPBE": "Al site", "optB86b-vdW": "Al site"}, "each route's highest saddle over the guest on its lowest site, or in a pair with a vacancy where that lies lower, eV": {"by Al vacancies": {"r²SCAN": 1.83, "PBEsol": 1.81, "RPBE": 1.68, "optB86b-vdW": 1.73}}, "such a pair's depth under the lowest site, with its vacancy paid for and with no clusters, eV": {"on Al sites": {"r²SCAN": 0.07, "PBEsol": -0.13, "RPBE": -0.09, "optB86b-vdW": -0.14}}}, "Al-rich": {"lowest of these sites": {"r²SCAN": "Al site", "PBEsol": "Al site", "RPBE": "Al site", "optB86b-vdW": "Al site"}, "each route's highest saddle over the guest on its lowest site, eV": {"by Al vacancies": {"r²SCAN": 2.0, "PBEsol": 2.07, "RPBE": 1.9, "optB86b-vdW": 1.97}}}}, "run_times": ["r²SCAN relaxation of the perfect supercell, in our DFT code (96 atoms): 31 s on 16 vCPUs (AMD EPYC).", "r²SCAN single points at the full cutoff, on the fine mesh with a search for lower electronic states, and on the coarse mesh, in our DFT code, 3 runs (96 atoms): 420 to 1,255 s each on 16 vCPUs (AMD EPYC, Intel Xeon).", "single points in PBEsol, RPBE, optB86b-vdW, in our DFT code, 3 runs (96 atoms): 53 to 195 s each on 8 vCPUs (AMD EPYC, Intel Xeon).", "relaxations of a reference crystal or molecule in each functional, in our DFT code, 8 runs (1 to 6 atoms): 5 to 119 s each on 8 vCPUs (AMD EPYC).", "a search for single sites' forms with the learned potential PET-MAD-S 1.6, which only proposes structures, 2 runs (96 atoms): 115 to 174 s each on 4 vCPUs (Intel Xeon).", "r²SCAN relaxations of one site, in our DFT code, 2 runs (96 atoms): 35 to 115 s each on 8 vCPUs (AMD EPYC)."]}